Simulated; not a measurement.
{"property": "binding energies and charge levels of a defect pair", "host": "bixbyite Y₂O₃", "formula": "Y2O3", "space_group": "Ia-3", "defect": "F on a site of O next to Ge on a site of Y", "symbol": "F_O–Ge_Y", "method": "The defects' values and the gaps are calculated by DFT, and not measured. The main ones are the hybrid HSE06's, with PBE0's and r²SCAN's beside them where those were obtained. The program is the DFT code, a plane-wave PAW code, at 420 eV, with one mean-value k-point in each supercell. In every functional the cell is held at r²SCAN's lattice, and the host's sites and the distances between them are r²SCAN's. At each charge r²SCAN relaxed many starts in the small cell (sites, bonds made or broken, spins and random moves), and the best of those in the main cell. HSE06 then relaxed the best few at the charges that might be stable, with further starts where a carrier might settle on one atom. PBE0, whose gap is wider, relaxed HSE06's lowest states again. Charged cells have Kumagai and Oba's correction (Phys. Rev. B 89, 195205), by our own code, with the static permittivity. Band edges are the perfect crystal's in the same functional, a hybrid's from a coarse mesh plus r²SCAN's change to a fine one, and they aren't shifted to the measured gap. As a check of the size, r²SCAN's lowest structures were relaxed again in the large cell. There is no spin–orbit coupling, dispersion term or vibrational energy. Each run's spin is collinear and fixed. Open shells with no net spin were tried only on dangling bonds in a covalent crystal, or where some moments had turned over by themselves. Holes on separate anions were mostly tried only with parallel spins, so their net spin is undecided.", "known_error": "Against 60 measured levels of pairs, most of them in Si and none a deep one in an oxide, this method's HSE06 missed by 0.09 eV on average and by at most 0.42, so close levels or spins may be in the wrong order, and 14 of the 60 came out metastable or at or beyond a band's edge. Against 18 measured binding energies HSE06 missed by 0.21 eV on average and by at most 0.74, nearly always binding too strongly. Other functionals' values weren't checked against measurements. Levels in wide-gap oxides and nitrides are probably less sure, since they move with the share of exact exchange. The large cell moved about 95% of r²SCAN's levels and bindings by 0.09 eV or less, though it tends to move a layered host's further. Searching 61 defects again, with three times the random moves, found a lower state in HSE06 for 5 of them, by 0.2 to 0.5 eV, and at 7 of 183 stable charges.", "definitions": "The two parts are nearest neighbours of their kinds of site, and an interstitial lies beside its partner or on an atom beside it. A binding energy is the separate parts' energy less the pair's, so it's positive where they attract. At a fixed charge the parts share it in the cheapest way that their counted states allow, which may leave a hole (h⁺) or an electron (e⁻) to the crystal. At a given Fermi level each has its own stable charge, and electrons come and go at that level. A neutral defect is the lowest of its neutral state and its charged ones with their carriers given to the crystal, at the band's edge or self-trapped. Each charge has the lowest sites, shape and spin that were found for it, so a level may join states on unlike sites. Levels are thermodynamic. Stable charges, structures and unlabelled values are HSE06's. A level at or just beyond an edge is of a localised state, and may lie inside the real gap, above all where HSE06's is too narrow. Another functional's values are for the same charges, from its own valence band, and may lie outside its own gap. They're left out where no such state was obtained in it, or its lowest isn't counted. A state isn't counted if a carrier has over 30% of its weight spread on the far half of the atoms, so shallow, hydrogen-like levels are missing, and such a donor or acceptor shows as charged across the gap. Nor is one in which the host breaks down at an extreme charge, by joining its anions with more holes than the parts bring or by further atoms leaving their sites, though most that have a milder charge's shape do count, as do most pairs with v_O at +2. Such states weren't searched in full. A state's energy is its cell's less the perfect cell's, with its electrons exchanged at the valence band's top and no reservoir for its atoms. Its nearest atoms are in Å from its middle. An atom's moment is the spin in its share of the cell, which can be a neighbour's dangling bond's. A small v is a vacancy.", "notes_with_values_in_HSE06_unless_they_name_another_method": ["Some of these results are doubtful; see the notes after them."], "band_gap_eV": {"HSE06": 5.66, "PBE0": 6.38, "r2SCAN": 4.68}, "binding_energies": {"at_fixed_charge": [{"reaction": "F_O(+1) + Ge_Y(+1) → F_O–Ge_Y(+2)", "binding_eV": {"HSE06": 0.26, "PBE0": 0.27, "r2SCAN": 0.26, "r2SCAN_in_the_large_cell": 0.25}}, {"reaction": "F_O(+1) + Ge_Y(-1) → F_O–Ge_Y(0)", "binding_eV": {"HSE06": 1.0, "PBE0": 1.0, "r2SCAN": 0.99, "r2SCAN_in_the_large_cell": 0.99}}, {"reaction": "F_O(0) + Ge_Y(-1) → F_O–Ge_Y(-1)", "binding_eV": {"HSE06": 1.36, "PBE0": 1.37, "r2SCAN": 1.44, "r2SCAN_in_the_large_cell": 1.46}}, {"reaction": "F_O(-1) + Ge_Y(-1) → F_O–Ge_Y(-2)", "binding_eV": {"HSE06": 1.44, "PBE0": 1.43, "r2SCAN": 1.51, "r2SCAN_in_the_large_cell": 1.52}}, {"reaction": "F_O(-1) + Ge_Y(-3) → F_O–Ge_Y(-4)", "binding_eV": {"HSE06": 0.87, "PBE0": 0.85, "r2SCAN": 0.91, "r2SCAN_in_the_large_cell": 0.9}}], "by_fermi_level_in_HSE06": [{"fermi_level": "the host's own trapped hole's", "reaction": "F_O(+1) + Ge_Y(+1) → F_O–Ge_Y(+2)", "binding_eV": {"HSE06": 0.26}}, {"fermi_level": "mid-gap", "reaction": "F_O(+1) + Ge_Y(+1) → F_O–Ge_Y(+2)", "binding_eV": {"HSE06": 0.26}}, {"fermi_level": "the conduction band's bottom", "reaction": "F_O(-1) + Ge_Y(-3) → F_O–Ge_Y(-4)", "binding_eV": {"HSE06": 0.87}}], "between_neutral_defects_in_HSE06": {"binding_eV": {"HSE06": 3.02}, "with_their_carriers_in_the_crystal": []}, "further_apart_in_r2SCAN": {"charge": 2, "about": "Some pairings beyond nearest neighbours, on the nearest pair's kinds of site, each relaxed once at its spin, with no search. A negative energy means that it's bound more strongly.", "pairings": [{"sites_apart_Å": 4.0, "energy_above_the_nearest_pair_eV": {"r2SCAN": 0.5}}, {"sites_apart_Å": 4.22, "energy_above_the_nearest_pair_eV": {"r2SCAN": 0.61}}, {"sites_apart_Å": 4.47, "energy_above_the_nearest_pair_eV": {"r2SCAN": 0.56}}, {"sites_apart_Å": 4.49, "energy_above_the_nearest_pair_eV": {"r2SCAN": 0.54}}, {"sites_apart_Å": 4.5, "energy_above_the_nearest_pair_eV": {"r2SCAN": 0.51}}, {"sites_apart_Å": 4.51, "energy_above_the_nearest_pair_eV": {"r2SCAN": 0.55}}, {"sites_apart_Å": 4.97, "energy_above_the_nearest_pair_eV": {"r2SCAN": 0.56}}, {"sites_apart_Å": 5.23, "energy_above_the_nearest_pair_eV": {"r2SCAN": 0.36}}]}}, "stable_charges_in_HSE06": [2, 0, -1, -2, -4], "charge_transition_levels": [{"transition": "(+2/0)", "above_valence_band_eV": {"HSE06": 3.28, "PBE0": 3.67, "r2SCAN": 2.55, "r2SCAN_in_the_large_cell": 2.57}, "below_conduction_band_in_HSE06_eV": 2.38}, {"transition": "(0/-1)", "above_valence_band_eV": {"HSE06": 4.71, "PBE0": 5.1, "r2SCAN": 3.85, "r2SCAN_in_the_large_cell": 3.84}, "below_conduction_band_in_HSE06_eV": 0.94}, {"transition": "(-1/-2)", "above_valence_band_eV": {"HSE06": 5.01, "PBE0": 5.4, "r2SCAN": 4.26, "r2SCAN_in_the_large_cell": 4.25}, "below_conduction_band_in_HSE06_eV": 0.65}, {"transition": "(-2/-4)", "above_valence_band_eV": {"HSE06": 5.5, "PBE0": 5.9, "r2SCAN": 4.74, "r2SCAN_in_the_large_cell": 4.73}, "below_conduction_band_in_HSE06_eV": 0.16}], "levels_of_metastable_charges_between": [{"transition": "(+2/+1)", "above_valence_band_eV": {"HSE06": 3.75, "r2SCAN": 2.94}, "below_conduction_band_in_HSE06_eV": 1.9}, {"transition": "(+1/0)", "above_valence_band_eV": {"HSE06": 2.81, "r2SCAN": 2.17}, "below_conduction_band_in_HSE06_eV": 2.85}, {"transition": "(-2/-3)", "above_valence_band_eV": {"HSE06": 5.58, "r2SCAN": 4.81}, "below_conduction_band_in_HSE06_eV": 0.08}, {"transition": "(-3/-4)", "above_valence_band_eV": {"HSE06": 5.42, "r2SCAN": 4.66}, "below_conduction_band_in_HSE06_eV": 0.24}], "parts_alone": {"F_O": {"stable_charges_in_HSE06": [1, -1], "charge_transition_levels": [{"transition": "(+1/-1)", "above_valence_band_eV": {"HSE06": 5.08, "PBE0": 5.47, "r2SCAN": 4.32, "r2SCAN_in_the_large_cell": 4.31}, "below_conduction_band_in_HSE06_eV": 0.57}], "levels_of_metastable_charges_between": [{"transition": "(+1/0)", "above_valence_band_eV": {"HSE06": 5.08, "PBE0": 5.47, "r2SCAN": 4.3, "r2SCAN_in_the_large_cell": 4.31}, "below_conduction_band_in_HSE06_eV": 0.58}, {"transition": "(0/-1)", "above_valence_band_eV": {"HSE06": 5.09, "PBE0": 5.46, "r2SCAN": 4.33, "r2SCAN_in_the_large_cell": 4.31}, "below_conduction_band_in_HSE06_eV": 0.57}]}, "Ge_Y": {"stable_charges_in_HSE06": [1, -1, -2, -3], "charge_transition_levels": [{"transition": "(+1/-1)", "above_valence_band_eV": {"HSE06": 3.65, "PBE0": 4.03, "r2SCAN": 2.92, "r2SCAN_in_the_large_cell": 2.94}, "below_conduction_band_in_HSE06_eV": 2.01}, {"transition": "(-1/-2)", "above_valence_band_eV": {"HSE06": 5.15, "PBE0": 5.54, "r2SCAN": 4.32, "r2SCAN_in_the_large_cell": 4.3}, "below_conduction_band_in_HSE06_eV": 0.51}, {"transition": "(-2/-3)", "above_valence_band_eV": {"HSE06": 5.28, "PBE0": 5.68, "r2SCAN": 4.55, "r2SCAN_in_the_large_cell": 4.53}, "below_conduction_band_in_HSE06_eV": 0.38}], "levels_of_metastable_charges_between": [{"transition": "(+1/0)", "above_valence_band_eV": {"HSE06": 4.24, "PBE0": 4.63, "r2SCAN": 3.43, "r2SCAN_in_the_large_cell": 3.46}, "below_conduction_band_in_HSE06_eV": 1.42}, {"transition": "(0/-1)", "above_valence_band_eV": {"HSE06": 3.05, "PBE0": 3.44, "r2SCAN": 2.41, "r2SCAN_in_the_large_cell": 2.41}, "below_conduction_band_in_HSE06_eV": 2.6}]}}, "states": [{"method": "HSE06", "charge": 2, "stable_for_fermi_levels_eV": [0.0, 3.28], "net_spin_μB": 0, "structure": "One F lies 0.39 Å from a 4-fold site of O, with 3 Y at 2.27 to 2.32 Å, 4 O at 2.77 to 2.91 Å and 1 Ge at 2.89 Å. One Ge lies on a 6-fold site of Y, with 4 O at 1.80 to 1.82 Å. Those two atoms are 2.89 Å apart.", "energy_eV": {"HSE06": -686.245}, "of_which_Kumagai_Oba_correction_eV": 0.351, "nearest_atoms": ["F -0.86 -0.88 0.76", "Ge 0.86 0.88 -0.76", "O 2.04 1.81 -1.75", "O 0.00 -0.27 -1.85", "O -0.01 1.89 0.48", "O 1.97 -0.11 0.30", "Y -1.77 -1.82 -1.10", "Y 0.97 -1.48 1.99", "Y -1.76 0.88 1.96", "O -0.77 2.52 -2.18", "O -0.33 -0.17 3.37", "O -2.76 -2.94 0.51", "O -0.22 -3.05 2.96"], "next_state_found": {"method": "HSE06", "higher_by_eV": {"HSE06": 0.28}, "net_spin_μB": 0, "structure": "One F lies on a 4-fold site of O, with 3 Y at 2.26 to 2.37 Å, 4 O at 2.78 to 2.91 Å and 1 Ge at 2.83 Å. One Ge lies 0.31 Å from a 6-fold site of Y, with 5 O at 1.82 to 1.94 Å. Those two atoms are 2.83 Å apart."}}, {"method": "HSE06", "charge": 1, "stable_for_fermi_levels_eV": null, "net_spin_μB": 1, "structure": "One F lies 0.43 Å from a 4-fold site of O, with 3 Y at 2.24 to 2.38 Å and 2 O at 2.80 to 2.82 Å. One Ge lies 0.39 Å from a 6-fold site of Y, with 3 O at 1.84 to 1.87 Å. Those two atoms are 3.03 Å apart. Its largest moments, in μB, are 0.48 on Ge and 0.12 on O.", "energy_eV": {"HSE06": -682.491}, "of_which_Kumagai_Oba_correction_eV": 0.058}, {"method": "HSE06", "charge": 0, "stable_for_fermi_levels_eV": [3.28, 4.71], "net_spin_μB": 0, "structure": "One Ge lies 0.39 Å from a 6-fold site of Y, with 3 O at 1.94 to 2.04 Å. One F lies 0.42 Å from a 4-fold site of O, with 3 Y at 2.25 to 2.43 Å and 2 O at 2.75 to 2.78 Å. Those two atoms are 3.00 Å apart.", "energy_eV": {"HSE06": -679.686}, "of_which_Kumagai_Oba_correction_eV": 0, "nearest_atoms": ["Ge -0.82 0.96 0.82", "F 0.82 -0.96 -0.82", "O -1.53 2.29 2.04", "O -1.86 1.86 -0.68", "O -1.99 -0.44 1.72", "Y -0.51 -1.87 -2.39", "Y 2.26 -1.47 0.83", "Y 1.89 0.88 -1.97", "O 3.45 -0.19 -0.75", "O 1.00 -0.55 -3.56", "O 1.24 2.37 -0.58", "O 1.10 -0.43 2.43", "O -1.50 -2.94 -0.71"], "next_state_found": {"method": "HSE06", "higher_by_eV": {"HSE06": 0.05}, "net_spin_μB": 0, "structure": "One Ge lies 0.39 Å from a 6-fold site of Y, with 3 O at 1.95 to 2.09 Å. One F lies 0.48 Å from a 4-fold site of O, with 3 Y at 2.22 to 2.44 Å and 2 O at 2.73 to 2.75 Å. Those two atoms are 2.93 Å apart."}}, {"method": "HSE06", "charge": -1, "stable_for_fermi_levels_eV": [4.71, 5.01], "net_spin_μB": 1, "structure": "One Ge lies 0.86 Å from a 6-fold site of Y, with 2 O at 1.89 to 1.92 Å. One F lies 0.79 Å from a 4-fold site of O, with 3 Y at 2.20 to 2.38 Å and 3 O at 2.74 to 2.85 Å. Those two atoms are 2.93 Å apart. Its largest moments, in μB, are 0.53 on Ge.", "energy_eV": {"HSE06": -674.973}, "of_which_Kumagai_Oba_correction_eV": 0.153, "nearest_atoms": ["Ge 0.95 -0.62 -0.92", "F -0.95 0.62 0.92", "O 1.96 -0.11 -2.44", "O 1.95 -2.08 -0.19", "Y -2.12 -1.20 1.38", "Y 0.75 1.97 1.38", "Y -2.03 1.58 -0.96", "O -3.40 -0.04 -0.12", "O -0.60 3.15 -0.13", "O -0.94 2.78 2.78", "O -3.12 0.40 2.80", "O -1.10 0.65 -2.68", "O 1.80 0.34 2.47", "O -1.14 -2.74 0.18"], "next_state_found": {"method": "HSE06", "higher_by_eV": {"HSE06": 0.18}, "net_spin_μB": 1, "structure": "One F lies 0.37 Å from a 4-fold site of O, with 3 Y at 2.25 to 2.38 Å and 2 O at 2.80 to 2.83 Å. One Ge lies 0.86 Å from a 6-fold site of Y, with 2 O at 1.93 to 1.94 Å. Those two atoms are 3.39 Å apart. Its largest moments, in μB, are 0.54 on Ge."}}, {"method": "HSE06", "charge": -2, "stable_for_fermi_levels_eV": [5.01, 5.5], "net_spin_μB": 0, "structure": "One Ge lies 0.92 Å from a 6-fold site of Y, with 2 O at 1.96 to 1.99 Å. One F lies 0.85 Å from a 4-fold site of O, with 3 Y at 2.20 to 2.39 Å and 4 O at 2.75 to 2.83 Å. Those two atoms are 2.90 Å apart.", "energy_eV": {"HSE06": -669.964}, "of_which_Kumagai_Oba_correction_eV": 0.531, "nearest_atoms": ["Ge 0.95 -0.60 -0.91", "F -0.95 0.60 0.91", "O 1.94 -0.14 -2.54", "O 1.94 -2.18 -0.21", "Y -2.08 -1.26 1.30", "Y 0.81 1.90 1.28", "Y -2.00 1.52 -1.03", "O -3.38 -0.09 -0.19", "O -0.57 3.10 -0.20", "O -0.94 2.74 2.73", "O -3.10 0.35 2.74", "O -1.16 0.66 -2.83", "Y 3.23 -0.99 1.24", "Y 3.24 1.47 -1.60", "O 1.81 0.31 2.47"], "next_state_found": {"method": "HSE06", "higher_by_eV": {"HSE06": 0.14}, "net_spin_μB": 0, "structure": "One F lies 0.51 Å from a 4-fold site of O, with 3 Y at 2.23 to 2.38 Å and 2 O at 2.78 to 2.80 Å. One Ge lies 0.83 Å from a 6-fold site of Y, with 2 O at 2.02 to 2.05 Å. Those two atoms are 3.50 Å apart."}}, {"method": "HSE06", "charge": -3, "stable_for_fermi_levels_eV": null, "net_spin_μB": 1, "structure": "One F lies between the sites, with 4 Y at 2.27 to 2.59 Å and 5 O at 2.55 to 2.79 Å. One Ge lies between the sites, with 2 O at 1.99 to 2.54 Å. A 4-fold site of O is empty, 2.16 Å from the F and 2.09 Å from the Ge. A 6-fold site of Y is empty, 3.91 Å from the F and 1.17 Å from the Ge. The two empty sites are 2.33 Å apart. Those two atoms are 3.96 Å apart. Its largest moments, in μB, are 0.57 on Ge.", "energy_eV": {"HSE06": -664.382}, "of_which_Kumagai_Oba_correction_eV": 1.12}, {"method": "HSE06", "charge": -4, "stable_for_fermi_levels_eV": [5.5, 5.66], "net_spin_μB": 0, "structure": "One F lies between the sites, with 4 Y at 2.28 to 2.55 Å and 5 O at 2.55 to 2.75 Å. One Ge lies between the sites, with 2 O at 2.04 to 2.61 Å and 2 Y at 2.98 to 3.02 Å. A 4-fold site of O is empty, 2.22 Å from the F and 1.97 Å from the Ge. A 6-fold site of Y is empty, 3.97 Å from the F and 1.13 Å from the Ge. The two empty sites are 2.33 Å apart. Those two atoms are 3.89 Å apart.", "energy_eV": {"HSE06": -658.963}, "of_which_Kumagai_Oba_correction_eV": 1.958, "nearest_atoms": ["F 0.61 2.34 -0.43", "Ge -0.64 -1.32 -0.10", "O 0.76 -2.81 -0.07", "Y 1.94 1.22 1.05", "Y -1.02 1.20 -1.63", "Y 2.08 -1.57 -1.38", "Y 1.95 3.72 -1.93", "O -1.89 -2.90 2.28", "O 0.61 2.16 -2.97", "Y -0.58 4.11 0.96", "O -1.93 2.65 0.04", "O -2.71 0.14 -0.73", "O 3.22 2.70 -0.39", "O 0.49 2.61 2.20", "O -2.10 0.33 2.79", "O 1.02 5.06 -0.38", "O 1.32 -0.04 2.64", "O 3.41 -0.21 -0.06", "Y -0.30 -4.03 -1.61", "Y -3.15 -1.52 -1.98"], "next_state_found": {"method": "HSE06", "higher_by_eV": {"HSE06": 0.34}, "net_spin_μB": 0, "structure": "One F lies between the sites, with 3 Y at 2.26 to 2.28 Å, 5 O at 2.52 to 2.81 Å and 1 Ge at 2.66 Å. One Ge lies between the sites, with 1 O at 1.98 Å and 2 Y at 2.66 to 2.88 Å. A 4-fold site of O is empty, 2.59 Å from the F and 1.39 Å from the Ge. A 6-fold site of Y is empty, 2.58 Å from the F and 1.51 Å from the Ge. The two empty sites are 2.25 Å apart. Those two atoms are 2.66 Å apart."}}, {"method": "HSE06", "charge": -5, "stable_for_fermi_levels_eV": null, "net_spin_μB": 1, "structure": "One F lies between the sites, with 4 Y at 2.28 to 2.54 Å and 5 O at 2.55 to 2.74 Å. One Ge lies between the sites, with 1 O at 2.03 Å and 1 Y at 2.96 Å. A 4-fold site of O is empty, 2.23 Å from the F and 1.92 Å from the Ge. A 6-fold site of Y is empty, 3.97 Å from the F and 1.17 Å from the Ge. The two empty sites are 2.33 Å apart. Those two atoms are 3.86 Å apart. Its largest moments, in μB, are 0.19 on Y.", "energy_eV": {"HSE06": -652.849}, "of_which_Kumagai_Oba_correction_eV": 2.914}, {"method": "HSE06", "charge": -6, "stable_for_fermi_levels_eV": null, "net_spin_μB": 0, "structure": "One F lies between the sites, with 3 Y at 2.23 to 2.31 Å and 5 O at 2.53 to 2.87 Å. One Ge lies between the sites, with 6 Y at 2.76 to 3.38 Å, 1 F at 3.04 Å and 5 O at 3.05 to 3.50 Å. A 4-fold site of O is empty, 2.62 Å from the F and 1.38 Å from the Ge. A 6-fold site of Y is empty, 2.57 Å from the F and 1.35 Å from the Ge. The two empty sites are 2.25 Å apart. Those two atoms are 3.04 Å apart.", "energy_eV": {"HSE06": -646.455}, "of_which_Kumagai_Oba_correction_eV": 4.226}], "search": {"charges_tried": [-6, -5, -4, -3, -2, -1, 0, 1, 2], "r2SCAN_relaxations_in_the_small_cell": 574, "r2SCAN_relaxations_in_the_main_cell": 69, "HSE06_relaxations": 34}, "host_crystal": {"lattice": "relaxed in r²SCAN", "primitive_cell_Å": ["5.3046 5.3046 5.3046", "5.3046 -5.3046 -5.3046", "-5.3046 5.3046 -5.3046"], "atoms_Å": ["Y 0.0000 0.0000 0.0000", "Y 0.0000 5.3046 0.0000", "Y 0.0000 0.0000 -5.3046", "Y 5.3046 0.0000 0.0000", "Y -2.3069 5.3046 -2.6523", "Y 7.6115 0.0000 -2.6523", "Y 2.3069 0.0000 -2.6523", "Y 2.9977 5.3046 -2.6523", "Y 2.6523 2.9977 0.0000", "Y 2.6523 2.3069 -5.3046", "Y 7.9569 2.3069 0.0000", "Y -2.6523 2.9977 -5.3046", "Y 0.0000 2.6523 -7.6115", "Y 5.3046 2.6523 2.3069", "Y 5.3046 2.6523 -2.9977", "Y 0.0000 2.6523 -2.3069", "O 1.0434 1.4936 -3.9266", "O 4.2612 3.8110 -1.3780", "O -1.0434 3.8110 -3.9266", "O 6.3480 1.4936 -1.3780", "O 1.0434 9.1156 -1.3780", "O 4.2612 -3.8110 -3.9266", "O -1.0434 6.7981 -1.3780", "O 6.3480 -1.4936 -3.9266", "O 1.3780 6.3480 -3.8110", "O 3.9266 -1.0434 -1.4936", "O 1.3780 4.2612 -1.4936", "O 3.9266 1.0434 -3.8110", "O 3.9266 6.3480 3.8110", "O 1.3780 -1.0434 -9.1156", "O 3.9266 4.2612 1.4936", "O 1.3780 1.0434 -6.7981", "O 1.4936 6.6826 1.0434", "O 3.8110 -1.3780 -6.3480", "O 3.8110 6.6826 -1.0434", "O 1.4936 -1.3780 -4.2612", "O 3.8110 3.9266 -4.2612", "O 1.4936 1.3780 -1.0434", "O 1.4936 3.9266 -6.3480", "O 3.8110 1.3780 1.0434"], "static_permittivity_in_r2SCAN_xx_yy_zz": [12.8, 12.8, 12.8], "supercells": {"small": {"atoms": 80, "nearest_image_Å": 10.6}, "main": {"atoms": 160, "nearest_image_Å": 15, "matrix": [[-1, 1, 0], [0, -1, 1], [1, 2, 1]], "k_point": [-0.02, -0.23, -0.25]}, "large": {"atoms": 320, "nearest_image_Å": 18.4}}}, "notes_on_the_results": {"notes_with_values_in_HSE06_unless_they_name_another_method": ["F_O–Ge_Y(-4) has more electrons than such parts usually hold, near the conduction band, so some may be the host's own.", "F_O–Ge_Y(-4) has a state in which atoms of the host have left their sites, which isn't counted, whether the host or a guest holds the further electrons. It would lie under the more positive charges for a Fermi level above 5.45 eV. The state that is given lies 0.09 eV above it.", "Ge_Y(-2) has more electrons than such parts usually hold, near the conduction band, so some may be the host's own.", "Ge_Y(-3) has more electrons than such parts usually hold, near the conduction band, so some may be the host's own.", "In HSE06 the host traps a hole by itself, 0.13 eV from the band's edge, so a further one that a defect holds no more than 0.05 eV deeper isn't counted."]}, "run_times": ["search of many r²SCAN relaxations, four at a time, in the small cell, 13 runs (80 atoms): 1,040 to 2,309 s each on 16 vCPUs (AMD EPYC).", "r²SCAN relaxation, in the main cell, 78 runs: 56 to 343 s each on 8 vCPUs (AMD EPYC, Intel Xeon).", "HSE06 band edges, in the primitive cell (40 atoms): 18 s on 32 vCPUs (AMD EPYC).", "r²SCAN band edges, in the primitive cell, 2 runs (40 atoms): 7 to 10 s each on 32 vCPUs (AMD EPYC).", "HSE06 relaxation, in the main cell, 35 runs: 6 to 24 s each on one H100.", "r²SCAN relaxation, in the large cell, 6 runs: 5 to 12 s each on one H100.", "PBE0 relaxation, in the main cell, 6 runs: 7 to 10 s each on one H100.", "PBE0 band edges, in the primitive cell (40 atoms): 13 s on 32 vCPUs (AMD EPYC)."]}